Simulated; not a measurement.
{"formula": "Ru4RhPt", "space_group": "C2/m", "property": "Mössbauer parameters", "of": {"nucleus": "99Ru"}, "method": {"name": "r²SCAN", "program": "dft", "known_error": "In our tests its isomer shifts missed 11 measured ones by 0.06 mm/s on average, of a range of 1.9."}, "notes": ["The parameters are for atoms at rest. Velocities are for the γ ray of 89.4 keV. The coupling is eQVzz, for the excited level's tabulated quadrupole moment Q of +231 mb (Stone, IAEA, INDC(NDS)-0833, 2021). A site's number counts its element's sites in the structure's order.", "The isomer shift is against Ru metal, from the density at the nucleus by a straight line that is fitted to the measured shifts of 11 sites. Four of those are complex ions, which we calculated in salts of our own choice. We haven't compared this nucleus's calculated couplings with measured ones.", "Spin–orbit coupling is left out, which can move the gradients at and beside Pt. In our tests it moved some heavy elements' by next to nothing, and Bi's in Bi₂Se₃ by over half."], "structure": {"cell": {"a": 4.647, "b": 8.147, "c": 4.647, "beta": 109.15}, "sites": [["Ru", "4g", 0, 0.3246, 0], ["Ru", "4h", 0, 0.1724, 0.5], ["Rh", "2a", 0, 0, 0], ["Pt", "2d", 0, 0.5, 0.5]], "relaxed_in": "r²SCAN", "starting_structure": "a calculated one from the Alexandria database"}, "values": {"sites": {"Ru1": {"isomer_shift_mm_per_s": -0.06, "quadrupole_coupling_mm_per_s": 0.02, "Vzz_1e21_V_per_m2": 0.22, "asymmetry": 0.67, "Vzz_axis": "along b (along its bonds to Rh and Ru)"}, "Ru2": {"isomer_shift_mm_per_s": -0.07, "quadrupole_coupling_mm_per_s": -0.03, "Vzz_1e21_V_per_m2": -0.35, "asymmetry": 0.76, "Vzz_axis": "towards a neighbouring Ru"}}, "mean_isomer_shift_mm_per_s": -0.07}, "ground_state": {"method": "r²SCAN", "program": "dft", "energy_above_hull_meV_per_atom": 53, "magnetic_order": "none"}, "notes_on_the_results": {"notes": ["By Löwdin's projections, Ru1's d orbitals hold 7.18 electrons, and dxy + dx²−y² − (dxz + dyz)/2 − dz² is −0.02, with z along the axis of Vzz; Ru2's d orbitals hold 7.19 electrons, and dxy + dx²−y² − (dxz + dyz)/2 − dz² is −0.01, with z along the axis of Vzz. These counts move charge from anions to cations, so they compare only between sites with like neighbours, and to about 0.03 electron. A positive imbalance makes Vzz more positive, but uneven p orbitals, which aren't counted, often outweigh it."]}, "run_times": {"this_property": ["r²SCAN single point with electric field gradients, 2 runs (6 atoms): 15 s (2,304 k-points) and 27 s (4,500 k-points) on 16 vCPUs (AMD EPYC).", "r²SCAN single point (6 atoms, 972 k-points): 26 s on 4 vCPUs (AMD EPYC).", "Together these used 13 vCPU-minutes."]}}